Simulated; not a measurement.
{"film": "amorphous Ga₂O₃", "defect": "an oxygen vacancy", "method": "Plane-wave PAW DFT in VASP 6.6.1, with the potentials In_d, Ga_d_GW, Zn, O and H, at 450 eV, in a periodic amorphous cell of about 72 metal atoms, made self-consistent at the one k-point (¼, ¼, ¼). Each run begins with a rough one in PBEsol, which in a charged cell gives a BRMIX warning, as it starts from neutral atoms. Every run is a single point at a structure that r²SCAN relaxed in our DFT code, in a cell that a learned potential had quenched. A defect's structure is a minimum from a search about one site. It needn't be the lowest there, nor its charge the stable one. The cell has one defect for about 100 O, and a uniform background cancels any charge. Its O are matched to the perfect film's by the least movement, which also names any vacant site, and a distance from the defect is from the nearest of that site and its H. r²SCAN and LAK are meta-GGAs, and HSE06 is a screened hybrid. A shift is a core electron's binding energy, as XPS sees it, less its element's mean in the perfect cell. An initial-state shift has no hole, and is that of the depth of r²SCAN's 1s level, for the metals too. A shift with the hole comes from the cost in total energy of taking an electron from one atom's O 1s, In 3d, Ga 2p or Zn 2p shell and out of the cell, while the valence electrons relax, without spin, and the atoms and the other core electrons are held. That cost less the 1s level's depth is set against its mean over eight O, or two atoms of that metal, drawn at random from the perfect cell, and the difference is added to the initial-state shift. A defect's cell is aligned with the perfect one on the levels of the half of the atoms that lie furthest from the defect. The atoms described are any hydroxyl's O, the nearest metal to any H on metal and, where electrons are trapped, the nearby metal or pair of metals whose spheres gain most s electrons in r²SCAN. Beside an H, those must also match the metals that hold the electrons in our DFT code. If that leaves no O or no metal, the most changed one is added, which is that within 4 Å whose 1s level the defect moves most, up or down. In, Ga and Zn count as bonded to O within 2.65, 2.35 and 2.5 Å, and to H within 2.45, 2.2 and 2.25, and H to O within 1.3.", "film's_making": "The film is modelled by 8 cubic, periodic and stoichiometric cells of 180 atoms, with no surface and no hydrogen of their own. A learned potential cooled each from a melt, at 10 K/ps from 1,900 to 700 K, at no pressure. r²SCAN relaxed the cells to zero pressure, though a cube keeps a shear stress of about 1 GPa, and aged them: it put a vacancy (neutral, and +2) or a proton at each O, or a hydride beside each metal atom, relaxed, undid that and relaxed again, and kept any form that was over 0.04 eV lower with no O–O or metal–metal bond. A wider search can still find lower ones. A sputtered or ALD film isn't made so, and its structure may differ.", "known_errors": "An initial-state shift can have the wrong sign beside a defect: in our first 450 or so defects, r²SCAN's hole added 0.4 to 1.0 eV at a hydroxyl, and took 0.3 to 1.0 eV from a metal with trapped electrons, 0.2 ± 0.1 from a hydride's metal and 0.1 ± 0.2 from an O beside a vacancy. Beside a charged defect that was alone, with no free carriers, the shifts would be roughly 0.2 eV higher for each positive charge and lower for each negative one, which can be 100% of them, and that isn't added. The few drawn atoms leave the zero of the shifts with a hole unsure by about 0.04 eV, or 8% of a shift of 0.5 eV. In five defects' cells, a cutoff of 600 eV or four k-points moved r²SCAN's shifts by at most 0.01 eV, or 2% of their mean size. Between gases, such shifts were within about 5% of those of PySCF with all electrons, though each metal had only two or three gases. No larger cell was tried, and no second code has repeated a film.", "lab_check": "Against hydroxyls' measured O 1s shifts in eight crystalline hydroxides and oxyhydroxides, r²SCAN's were 14% (0.16 eV) off on average, mostly too small, which passes our bar of 25%. LAK's and HSE06's were 12% off. In amorphous InGaZnO₄, ZnGa₂O₄ and ZnAl₂O₄, seven separations of O 1s from a metal's line, less the same in that metal's own oxide, were 92% (0.23 eV) off in r²SCAN, which misses that bar, though the sources themselves scatter by 0.1 to 0.3 eV. The shifts of metal–metal bonds in GaSe and InSe had the right sign and were 33% too small, but are too few for a test. No shift at a vacancy or a hydride was checked.", "series": "XPS shifts: oxygen vacancies in amorphous Ga₂O₃", "cell": {"name": "cell 1, site 108", "atoms_with_no_defect": "Ga72 O108", "side_Å": 12.95, "film's_density_g/cm³": 5.26}, "charge": "0", "metals_about_the_vacant_site_in_the_perfect_film": "Ga3", "atoms_within_4_Å_of_the_defect_or_described_below,_by_their_numbers_in_this_cell,_xyz_in_Å": "the vacant site: 0.00 0.00 0.00; Ga 56: -1.05 -0.04 -0.46; Ga 55: 0.32 -0.68 1.48; O 98: -0.40 0.99 -1.97; O 148: 1.93 0.62 1.54; Ga 28: 1.38 1.36 -1.72; O 73: -2.54 0.81 0.40; O 161: -1.70 -1.59 -1.42; O 108: 1.08 2.68 -0.44; O 160: -1.86 -1.40 1.91; O 93: 0.90 -2.71 -1.10; O 91: 2.04 -0.25 -2.34; Ga 33: 1.49 2.42 1.33; O 89: 0.99 -2.49 1.65; O 149: -0.04 -0.10 3.26; Ga 1: -2.68 0.19 2.20; Ga 21: -0.89 -3.26 -1.17; Ga 62: 1.95 -3.32 0.28; Ga 34: 1.73 -2.17 -2.74", "atoms": [{"line": "O 1s of atom 160", "is": "the most changed O within 4 Å", "neighbours_(and_how_many_O_each_metal_has)": "Ga at 1.80 Å (4 O), Ga at 1.82 Å (4 O), Ga at 2.34 Å (4 O)", "from_the_defect_Å": 3.01, "in_the_perfect_film": "Ga at 1.84 Å (4 O), Ga at 1.86 Å (4 O), Ga at 2.03 Å (5 O)", "moved_from_there_Å": 0.18, "initial-state_shift_in_r²SCAN_eV": -0.51, "of_which_the_change_from_the_perfect_film_eV": -0.53, "shift_with_the_hole_eV": {"r²SCAN": -0.66, "LAK": -0.66, "HSE06": -0.68}}, {"line": "Ga 2p of atom 56", "is": "a metal with a share of the trapped electrons", "neighbours": "O at 1.93, 1.93 and 1.94 Å; nearest metal Ga at 2.46 Å", "from_the_defect_Å": 1.14, "in_the_perfect_film": "O at 1.89, 1.90, 1.90, 1.93 and 2.01 Å; nearest metal Ga at 2.72 Å", "moved_from_there_Å": 0.81, "s_electrons_gained_in_r²SCAN": 0.13, "initial-state_shift_in_r²SCAN_eV": 0.41, "of_which_the_change_from_the_perfect_film_eV": 0.43, "shift_with_the_hole_eV": {"r²SCAN": 0.03, "LAK": 0.03, "HSE06": -0.01}}, {"line": "Ga 2p of atom 55", "is": "a metal with a share of the trapped electrons", "neighbours": "O at 1.90, 1.94, 2.07 and 2.34 Å; nearest metal Ga at 2.46 Å", "from_the_defect_Å": 1.66, "in_the_perfect_film": "O at 1.81, 1.86, 1.88, 2.03 and 2.25 Å; nearest metal Ga at 3.07 Å", "moved_from_there_Å": 0.23, "s_electrons_gained_in_r²SCAN": 0.12, "initial-state_shift_in_r²SCAN_eV": 0.42, "of_which_the_change_from_the_perfect_film_eV": 0.01, "shift_with_the_hole_eV": {"r²SCAN": 0.03, "LAK": 0.04, "HSE06": -0.01}}], "other_atoms_within_4_Å": {"columns": "the atom (and its neighbours), its distance from the defect in Å, its initial-state shift in r²SCAN, and the change in that from the perfect film, in eV", "rows": ["O 98 (Ga3) 2.24 0.30 0.32", "O 148 (Ga3) 2.55 0.23 0.36", "Ga 28 (4 O) 2.59 0.65 0.46", "O 73 (Ga3) 2.70 0.24 0.11", "O 161 (Ga3) 2.72 0.44 0.24", "O 108 (Ga3) 2.92 0.41 0.20", "O 93 (Ga3) 3.06 0.27 0.14", "O 91 (Ga3) 3.11 0.20 0.07", "Ga 33 (4 O) 3.13 0.33 0.20", "O 89 (Ga3) 3.15 0.64 -0.11", "O 149 (Ga3) 3.26 0.13 -0.12", "Ga 1 (4 O) 3.47 -0.23 -0.12", "Ga 21 (4 O) 3.57 0.43 0.12", "Ga 62 (4 O) 3.86 0.12 0.02", "Ga 34 (5 O) 3.90 0.08 0.18"]}, "initial-state_shifts_in_r²SCAN_of_the_cell's_107_O": {"mean_change_from_the_perfect_film_of_the_10_within_4_Å_eV": 0.07, "greatest_eV": {"here": 0.91, "at_the_same_sites_in_the_perfect_film": 0.75}, "number_over_+0.8_eV": {"here": 1, "at_the_same_sites_in_the_perfect_film": 0}}, "mean_seconds_for_one_hole_on_16_vCPUs,_with_the_last_two_starting_from_r²SCAN's_orbitals": {"the start in PBEsol": 277, "r²SCAN": 376, "LAK": 407, "HSE06": 2699}, "run_times": ["r²SCAN ground state, with core levels and field gradients, in VASP, 2 runs (179 to 180 atoms): 492 to 560 s each on 16 vCPUs (AMD EPYC).", "single points with a core hole in r²SCAN, then LAK, then HSE06, in VASP, 3 runs (179 atoms): 3,514 to 3,913 s each on 16 vCPUs (AMD EPYC).", "LAK ground state, with core levels and field gradients, in VASP (179 atoms): 721 s on 16 vCPUs (AMD EPYC).", "HSE06 ground state, with core levels and field gradients, in VASP (179 atoms): 2,767 s on 16 vCPUs (Intel Xeon)."]}